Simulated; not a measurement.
{"what": "The least recoil energy that knocks Si off a surface, as in sputtering and in the ion step of plasma atomic layer etching", "surface": "a rearranged form of amorphous SiO₂ with free OH, then modified (added HF: 2 in the cell, or 1.4 per nm²)", "kick": "It's given to the Si atom, and not to the ligands that hang on it, along the outward normal.", "series": "Other records change the material, its ending, the modifier, its coverage, the kicked atoms or the angle.", "method": "Born–Oppenheimer molecular dynamics in plane-wave PAW DFT, with r²SCAN in VASP, a cutoff of 400 eV and no dipole correction. It has Γ alone, Gaussian smearing of 0.08 eV, whose free energy it follows, and the PAW files F, H, O and Si.", "search": "The kicked atoms are given one common velocity, and the rest start still, at 0 K. Velocity Verlet moves them on VASP's forces, with no thermostat and a time step that keeps each move under about 0.1 Å. As bonds stretch, the electrons are solved again from spin-polarised starts, and a lower state is taken. A trial near the threshold then goes back to about where that state became the lower. The energy that it still gains is added to the outward motion of the kicked atoms and their ligands. A trial ends once the leading atom has turned back, or has come clear, with whatever it carries, by 2.5 Å more than the covalent radii's sum and at least 4 Å, or by 0.8 Å less once it's over the whole slab and pulled by under 0.2 eV/Å. One that does neither in 1.6 ps or 700 steps, or that nears the slab's next image, counts as not leaving. One that is clear counts as leaving if it has energy to spare. That is its kinetic energy along the normal, less the binding that remains and the numerical drift of the total energy, of which a hot molecule, or one with atoms that weren't kicked, is charged only its rise's share. The binding comes from the slab and the fragment calculated apart, each neutral and as it stands. Kicks are tried until one that takes it off and one that doesn't lie within 6%. That assumes that a stronger kick never does less, which can fail where the atom runs into others or can take them with it. Where that seemed likely, a weaker kick was tried too.", "limits": "This is one site and one direction, and counts only the first flight. What leaves is taken to be neutral, and the electrons stay in their lowest state that was found. Their total spin is free to change, which a real flight may be too quick for, and would then cost more. There are no vibrations, which would spread the threshold, and no spin–orbit coupling, which would lower it for a heavy open-shell atom. It isn't the ion energy at which sputtering begins, since an ion passes on only part of its energy, and that has to be turned outwards.", "check_against_measurements": "Three thresholds in r²SCAN were checked against electron-beam damage. A threshold's largest part is the energy to free an atom, which was checked by 24 elements' cohesive energies, without zero-point or spin–orbit terms. In r²SCAN those are a mean of 0.36 eV (6%) off, and the differences between elements 0.51 eV (25%), of which 94% have the right sign. The three thresholds meet the marks that were set beforehand, and those differences miss theirs, of 20%. Neither check has a surface of this sort, so it's unchecked.", "slab": "F₂H₁₀O₅₈Si₂₉, over 145 Å². The slab was cut from a glass that the learned potential PET-MAD-S 1.6 quenched from the melt, and that r²SCAN+rVV10 relaxed to zero stress. Its lower part is held, and the cut bonds there are capped with H or OH. That potential chose which silanols to condense, and annealed the top, and r²SCAN+rVV10 then chose among several forms. This is one patch of 1.5 nm² of one glass, whose sites differ from each other and from other patches'. It has strained small rings, and hollows about 5 Å deep. Its two silanols are a vicinal pair, with no hydrogen bond. One top Si is strongly flattened, and may be unusually reactive. All that, and any count in its name, describes the surface as it was first made. A further search with nothing added, on learned potentials and then in DFT, found a rearranged form, which is the start here. Its energy against the first, in eV a cell, is -2.41 in r²SCAN+rVV10, -2.19 in RPBE and -2.13 in rev-vdW-DF2. Back bonds broken: 4 Si–O. New ones: 4 Si–O. Pairs of tetrahedra that share an edge, which may be unusually reactive: 1, against 0 at first. A real surface needn't have this form. The modified layer is the lowest, in r²SCAN+rVV10 in our DFT code, of those that learned potentials proposed after 3,162 trial structures. A plasma leaves a layer that is less ordered, and often thicker. Its lattice is r²SCAN+rVV10's, from our DFT code. Its free atoms were relaxed in r²SCAN in VASP, to a largest force of 0.03 eV/Å.", "threshold_in_r²SCAN": {"eV": 26.7, "between_eV": [26.11, 27.3], "found": "as the middle of those two kicks, to within 2.2%", "the_Si_leaves_just_above_it_as": "SiF"}, "the_kicked_atoms": {"about": "In r²SCAN, before the kick. Bonds are judged by distance, up to 1.25 times the covalent radii's sum, but none is counted between a compound's cations, and only one for an H on a non-metal. Bader's charges scatter by about 0.1 e between like atoms.", "kicked_mass_Da": 28.1, "depth_of_the_Si_under_the_highest_atom_Å": 2.22, "bonds_to_the_rest_Å": {"Si–O": [1.6, 1.61, 1.61], "Si–F": [1.58]}, "in_the_way": "Going straight, a kicked Si would pass 1.43 Å from O 70. They're 1.61 Å apart at rest, and their covalent radii sum to 1.77. So it probably has to squeeze past, and the threshold may not be a measure of its bonds alone.", "Bader_charges_e": {"the_kicked_Si": 3.25, "mean_of_the_atoms_that_hold_it": {"F": -0.83, "O": -1.62}}, "the_slab's_gap_on_these_k_points_eV": 6.47}, "frozen_removal_energy": {"about": "The energy to take the kicked atoms far away with every atom frozen, theirs and the slab's, as single points on the r²SCAN structure. The slab and the free atoms are each neutral, and each the lowest that a few starting spins led to. The other methods start from r²SCAN's electronic states, and only rVV10 has long-range dispersion. Nothing relaxes, so it's more than a desorption energy.", "eV": {"r²SCAN": 22.09, "r²SCAN+rVV10": 22.2, "PBEsol": 22.14, "RPBE": 20.35, "HSE06": 22.02}, "the_methods": "agree that it costs energy", "spread_eV": 1.86, "spread_%_of_r²SCAN's": 8.4, "moments_in_r²SCAN_μB": {"free Si": 2, "the slab that is left": 4.0}}, "trials_in_r²SCAN": [{"kick_eV": 26.11, "outcome": "the Si turned back", "others_that_flew_clear_and_were_taken_out": ["F, with 2.11 eV along the normal"], "after_fs": 126, "steps_calculated": 103, "highest_rise_of_its_centre_with_any_ligands_still_near_it_Å": 4.57, "gained_by_changes_of_spin_state_eV": 0.11, "drift_of_the_total_energy_%_of_the_kick": 0.1}, {"kick_eV": 27.3, "outcome": "SiF leaves", "after_fs": 109, "steps_calculated": 95, "highest_rise_of_its_centre_with_any_ligands_still_near_it_Å": 5.25, "kinetic_energy_along_the_normal_eV": 2.86, "binding_that_remains_eV": 0.15, "spare_eV": 2.67, "gained_by_changes_of_spin_state_eV": 0.04, "drift_of_the_total_energy_%_of_the_kick": 0.3}, {"kick_eV": 28.55, "outcome": "SiF leaves", "after_fs": 92, "steps_calculated": 87, "highest_rise_of_its_centre_with_any_ligands_still_near_it_Å": 5.08, "kinetic_energy_along_the_normal_eV": 4.98, "binding_that_remains_eV": 0.07, "spare_eV": 4.93, "gained_by_changes_of_spin_state_eV": 0.04, "drift_of_the_total_energy_%_of_the_kick": -0.1}, {"kick_eV": 31.22, "outcome": "SiF leaves", "after_fs": 91, "steps_calculated": 85, "highest_rise_of_its_centre_with_any_ligands_still_near_it_Å": 5.57, "kinetic_energy_along_the_normal_eV": 6.79, "binding_that_remains_eV": -0.13, "spare_eV": 6.8, "gained_by_changes_of_spin_state_eV": 0.04, "drift_of_the_total_energy_%_of_the_kick": 0.5}], "the_slowest_flight_that_left": {"about": "In r²SCAN, after the kick of 27.3 eV. The rise, the kinetic energy and the pull are along the normal, for the centre of mass of the kicked atoms with any ligands that hung on them, less any that have broken away. Their moment is that within the PAW spheres, which hold only part of it.", "columns": ["fs", "rise_Å", "kinetic_energy_eV", "the_cell's_potential_energy_eV", "pull_back_eV_per_Å", "moment_μB"], "rows": [[6.91, 0.54, 13.22, 5.88, 2.49, 0.13], [13.92, 1.04, 11.77, 10.04, 5.66, 0.37], [21.34, 1.53, 9.36, 14.57, 4.61, 0.28], [29.51, 2.0, 7.19, 17.95, 4.26, 0.28], [39.83, 2.52, 5.52, 19.34, 2.26, 0.09], [51.16, 3.04, 4.71, 18.91, 1.01, 0.05], [62.69, 3.53, 4.22, 17.46, 1.24, 0.01], [74.74, 4.02, 3.58, 17.36, 1.08, 0.11], [88.21, 4.52, 3.17, 21.16, 0.64, 0.17], [103.21, 5.04, 2.92, 21.71, 0.38, 0.22]], "hardest_pull_eV_per_Å": 7.65, "at_a_rise_of_Å": 0.27, "as_SiF_comes_clear": {"angle_from_the_normal_deg": 4, "kinetic_energy_of_its_sideways_motion_eV": 0.01, "kinetic_energy_of_its_rotation_and_vibration_eV": 1.08, "kinetic_energy_of_the_slab_eV": 2.18, "largest_move_of_an_atom_of_the_slab_Å": 2.04}}, "least_energy_of_a_particle_that_could_give_the_kick": {"about": "By the kinematics of one elastic head-on collision, from the r²SCAN threshold. They hold only for one direct hit from behind the atom, as by an electron that has crossed a thin foil, and aren't thresholds for a plasma's ions.", "an_ion_eV": {"He": 61.1, "Ne": 27.4, "Ar": 27.5, "Kr": 35.5, "Xe": 46.0}, "an_electron_keV": 270.0}, "tests_of_the_method": {"The frozen removal energy in r²SCAN on a shifted 2×2 mesh": {"eV": 22.09, "difference_eV": 0.0, "difference_%": 0.0}}, "structure": {"about": "In Å, with atoms counted from 0.", "cell": [[12.048, 0.0, 0.0], [-0.184, 12.041, 0.0], [0.0, 0.0, 24.9]], "symbols": ["O", "Si", "Si", "Si", "O", "Si", "O", "O", "O", "O", "O", "O", "O", "O", "O", "O", "Si", "Si", "Si", "Si", "Si", "O", "O", "O", "O", "O", "H", "H", "O", "O", "H", "H", "H", "H", "Si", "Si", "O", "O", "O", "O", "Si", "O", "O", "Si", "O", "O", "Si", "Si", "O", "Si", "Si", "O", "O", "Si", "O", "O", "O", "Si", "O", "O", "Si", "O", "O", "O", "O", "O", "Si", "Si", "O", "Si", "O", "O", "Si", "O", "O", "O", "O", "H", "H", "F", "O", "O", "O", "Si", "Si", "O", "O", "O", "O", "Si", "O", "Si", "Si", "O", "O", "H", "O", "F", "H"], "positions": [[8.161, 3.645, 3.092], [6.606, 3.958, 3.436], [6.571, 8.685, 3.449], [0.771, 0.764, 3.654], [7.192, 10.182, 3.744], [9.444, 3.98, 4.027], [5.076, 8.57, 4.086], [7.549, 7.546, 4.092], [5.941, 2.668, 4.148], [2.237, 0.405, 4.21], [6.488, 5.182, 4.481], [9.145, 0.083, 4.704], [11.695, 0.874, 4.784], [9.067, 5.368, 4.81], [3.884, 10.753, 4.875], [9.703, 2.679, 4.951], [7.654, 6.183, 4.968], [7.948, 10.878, 5.0], [10.2, 1.178, 5.301], [4.285, 9.267, 5.312], [3.326, 0.06, 5.346], [8.806, 9.659, 5.647], [2.968, 8.441, 5.835], [6.863, 11.426, 6.101], [5.329, 9.28, 6.562], [2.308, 11.819, 6.685], [5.891, 4.253, 2.189], [6.495, 8.504, 2.0], [0.771, 2.226, 2.933], [0.269, 11.59, 2.618], [10.634, 4.226, 3.212], [2.94, 4.14, 3.884], [1.397, 2.37, 2.221], [11.44, 11.547, 2.236], [2.925, 4.28, 5.38], [5.324, 2.504, 5.621], [4.472, 1.143, 5.635], [2.991, 5.859, 5.687], [4.295, 3.678, 6.002], [1.67, 3.564, 6.169], [2.804, 7.087, 6.698], [6.605, 2.604, 6.587], [10.252, 1.058, 6.915], [9.168, 9.549, 7.267], [10.671, 10.025, 7.643], [11.673, 3.046, 7.857], [1.235, 3.243, 7.719], [7.033, 11.603, 7.678], [8.974, 3.181, 7.865], [10.295, 2.22, 8.058], [7.481, 2.528, 7.925], [1.366, 6.867, 7.419], [7.805, 0.967, 8.179], [2.133, 0.264, 8.193], [1.974, 1.885, 8.226], [0.544, 11.623, 8.6], [1.666, 4.538, 8.617], [11.513, 10.473, 8.971], [5.519, 11.616, 8.194], [3.128, 11.843, 9.232], [1.075, 6.05, 8.805], [6.567, 3.129, 9.098], [0.254, 9.211, 9.593], [10.2, 1.559, 9.533], [10.45, 11.057, 10.049], [11.562, 5.913, 9.265], [6.823, 0.29, 11.401], [9.855, 0.343, 10.555], [1.771, 9.054, 11.699], [0.865, 8.185, 10.687], [6.567, 1.884, 11.421], [10.421, 0.876, 11.98], [11.182, 5.945, 10.876], [-0.355, 7.391, 11.429], [1.742, 6.998, 9.958], [8.077, 12.026, 10.716], [-0.047, 4.799, 11.676], [11.676, 3.894, 11.704], [2.22, 8.61, 12.424], [6.903, -0.189, 12.906], [7.348, 6.449, 6.526], [4.007, 7.255, 7.796], [8.99, 8.026, 7.779], [5.036, 8.502, 8.002], [7.705, 7.06, 7.967], [8.081, 10.447, 8.11], [6.443, 7.92, 8.531], [4.452, 9.51, 9.149], [7.972, 5.91, 9.059], [4.571, 11.121, 9.386], [9.612, 5.755, 11.102], [8.067, 5.815, 10.683], [6.367, 3.302, 10.684], [5.382, 11.522, 10.746], [7.378, 7.098, 11.385], [6.73, 7.602, 10.882], [7.384, 4.432, 11.2], [4.886, 3.778, 10.947], [10.255, 0.359, 12.775]], "held_atoms": [0, 1, 2, 3, 4, 5, 6, 7, 8, 9, 10, 11, 12, 13, 14, 15, 16, 17, 18, 19, 20, 21, 22, 23, 24, 25, 26, 27, 28, 29, 30, 31, 32, 33], "kicked_atoms": [92], "direction_of_the_kick": [0, 0, 1], "moves_of_over_0.2_Å_by_the_end_of_the_trial_at_27.3_eV": {"O 61": [0.13, 0.09, 0.16], "O 64": [-0.27, 0.07, -0.04], "Si 66": [-0.01, -0.3, 0.59], "Si 67": [-0.06, 0.13, 0.16], "O 70": [-0.03, -0.83, 1.87], "O 71": [0.19, -0.1, 0.1], "O 75": [-0.08, 0.51, 0.5], "H 77": [-0.16, 0.02, 0.12], "H 78": [0.3, -0.09, -0.35], "F 79": [0.19, -1.24, -0.31], "O 87": [0.27, 0.14, 0.24], "O 88": [-0.15, 0.05, 0.2], "Si 89": [0.11, 0.2, 0.22], "O 90": [0.01, 0.25, -0.14], "Si 91": [-0.04, 0.21, 0.16], "Si 92": [-0.47, -0.51, 5.8], "O 93": [-0.08, 0.36, 0.28], "O 94": [-0.28, 0.14, 0.07], "H 95": [-0.18, 0.1, -0.07], "O 96": [0.41, 0.29, 0.66], "F 97": [1.09, 1.31, 4.44], "H 98": [-0.16, 0.66, 0.09]}}, "run_times": ["r²SCAN relaxation in VASP (99 atoms): 886 s on 16 vCPUs (AMD EPYC).", "single point in VASP (r²SCAN), 7 runs (97 to 99 atoms): 95 to 2,279 s each on 16 vCPUs (AMD EPYC, Intel Xeon).", "single points of a free atom or molecule in VASP, in several spin states (r²SCAN), 4 runs (1 to 2 atoms): 33 to 51 s each on 16 vCPUs (AMD EPYC, Intel Xeon).", "a leg of a r²SCAN trajectory in VASP, 20 runs (99 atoms): 1,986 to 6,028 s each on 16 vCPUs (AMD EPYC, Intel Xeon).", "single points in VASP (r²SCAN, r²SCAN+rVV10, PBEsol, RPBE), 2 runs (98 to 99 atoms): 164 to 1,058 s each on 16 vCPUs (Intel Xeon).", "single points of a free atom or molecule in VASP, in several spin states (r²SCAN, r²SCAN+rVV10, PBEsol, RPBE) (1 atoms): 51 s on 16 vCPUs (AMD EPYC).", "r²SCAN single point in VASP, with Bader's charges by critic2 (99 atoms): 124 s on 16 vCPUs (AMD EPYC).", "single points in VASP (r²SCAN, HSE06), 2 runs (98 to 99 atoms): 484 to 2,081 s each on 16 vCPUs (AMD EPYC).", "single points of a free atom or molecule in VASP, in several spin states (r²SCAN, HSE06) (1 atoms): 46 s on 16 vCPUs (AMD EPYC)."]}